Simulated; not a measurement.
{"formula": "URu4B4", "space_group": "I4_1/acd", "property": "optical response and colour of a metal", "method": {"name": "r²SCAN", "program": "dft", "known_error": "In our tests on 21 metals, its reflectance near 633 nm missed the measured one by 4 percentage points in the median, but by 19 to 28 in copper, TiN and AuAl₂, and in an earlier test by 38 in VN."}, "notes": ["The spectrum is that of independent particles, without local fields or spin–orbit coupling. The free electrons' damping isn't calculated, but taken as 0.1 eV. The transitions between bands are smeared by 0.1 eV, and their lifetimes, which would smooth peaks and dips, are left out.", "A reflectance is a flat surface's at normal incidence, and the colour is that of its mirror reflection in daylight. They and ε are means over polarisations. The film is free-standing and has that mean ε, and the sunlight is AM1.5G. The sphere is far smaller than the wavelength, and a value for a range is a mean over photon energy.", "These are the figures of the magnetic order that is given, and can change much with that order. The plasma energy and colour can be far off if the moments are false. Correlation, which makes the electrons of a narrow f band heavier, is left out, so the real plasma energies are probably lower. r²SCAN misplaces the f levels of uranium, so the transitions from or to them are unreliable.", "The remaining notes are on the crystal's structure and ground state.", "A partly filled 5f shell has several states in r²SCAN, and a calculation can end in one that is up to 0.1 eV per atom above the lowest, with another gap and another ranking of the magnetic orders. In our tests, r²SCAN's volumes for metals with moments on uranium ran from 4% too small to 7% too large.", "DFT can miss strong correlation in the 5f bands of uranium, so the real states at the Fermi level may be quite different.", "r²SCAN can give a metal moments that are too large, or that the real one lacks, and can choose the wrong order."], "caution": "Some of these results are doubtful; see the notes after them.", "values": {"unscreened_plasma_energy_of_free_electrons_eV": null, "polarisation_of_plasmon_and_onset": "none, as they are those of the mean ε", "lowest_plasmon_eV": null, "interband_onset_eV": null, "reflectance_percent": {"450 nm": 56, "550 nm": 56, "633 nm": 58, "650 nm": 58}, "permittivity_at_633_nm": {"ε1": 7.5, "ε2": 32}, "interband_ε2": {"0.5 eV": 54, "0.75 eV": 32, "1 eV": 38, "1.25 eV": 42, "1.5 eV": 38, "2 eV": 31, "3 eV": 20, "5 eV": 9.5}, "colour_CIELAB": {"L*": 80, "a*": 0, "b*": 1, "C*": 1}, "sunlight_absorbed_by_an_opaque_piece_percent": 42, "daylight_through_a_10_nm_film_percent": 15, "width_of_hyperbolic_range_eV": 0.0, "absorption_of_a_small_sphere_in_water_um2_per_um3": {"400 to 700 nm": 9.8, "700 to 1350 nm": 2.7}, "mean_interband_ε2_from_800_to_2500_nm": 39}, "structure": {"origin_choice": 2, "cell": {"a": 7.467, "c": 15.031}, "sites": [["U", "8b", 0, 0.25, 0.125], ["Ru", "32g", 0.1137, 0.1004, 0.4363], ["B", "32g", 0.1434, 0.0821, 0.2928]], "relaxed_in": "r²SCAN", "starting_structure": "a measured one from the Crystallography Open Database"}, "ground_state": {"method": "r²SCAN", "program": "dft", "energy_above_hull_meV_per_atom": 0, "magnetic_order": "antiferromagnetic"}, "notes_on_the_results": {"notes": ["In this method it is a semimetal, whose few free carriers depend on how the Fermi level is smeared. Their plasma energy comes out under 0.1 eV, which is too rough to count as a value, and the plasmon gets none either.", "Up to 8 eV, the mean ε₂ of the transitions between bands has local peaks of 56 at 0.5 eV and 43 at 1.2 eV. It is already over 1 at 0.3 eV, the lowest energy that is looked at, so no onset is given.", "The absorption of a small sphere of it in water has no strong, clear peak between 0.5 and 5 eV, but rises to 50 μm² per μm³ by 5 eV. The sphere's plasmon needs ε₁ near −3.5 and a small ε₂.", "From 2.63 eV to 3.13 eV, ε₁ is negative for one polarisation and positive for another, and that is the widest of several such stretches. But to count as hyperbolic it has to be larger in size than ε₂ in both, and no such range is 0.05 eV wide. Within that stretch it comes nearest at 2.75 eV, where ε is 2.0 + 23i across c and −2.2 + 24i along c.", "The remaining notes are on the crystal's structure and ground state.", "The ground state's moments on uranium are the spins alone, without the orbital moments that spin–orbit coupling brings. The real moments on uranium, and their order, may be quite different, and in many such metals they vanish.", "Spin–orbit coupling takes the ground state's density of states at the Fermi level from 0.06 to 0.14 per eV per atom."]}, "run_times": {"this_property": ["r²SCAN single point with independent-particle optics (36 atoms, 245 k-points, 263 empty bands, k·p interpolation between the k-points, spin-polarised): 4.1 h on 16 vCPUs (AMD EPYC)."]}}